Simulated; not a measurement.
{"formula": "ZnSe", "space_group": "F-43m", "property": "a dopant's or impurity's charge states, levels and formation energy", "of": {"defect": "interstitial F"}, "series": ["Guests between the atoms in ZnSe (F-43m)", "F between the atoms in different crystals"], "results": {"r²SCAN": {"method": {"name": "r²SCAN supercell at one k-point, searched from several starting structures in PBEsol, corrected for its size, and set against HSE06's band edges, with the energies of the states that are stable or nearly so from a larger supercell of 128 atoms", "program": "VASP 6.6.1 for the supercells and the alignment of the band edges, and our DFT code for the host's permittivities, gap in HSE06 and competing phases, with our own scripts for the search, the relaxations and the size correction", "known_error": "As it's run here, against 10 measured levels of interstitials (all in Si or Ge), this method was 0.08 eV off on average, or 7% of the gap (18% at worst), where guessing mid-gap is 27% off. Any that it didn't find in the gap (2) count as at its edge. That passed our mark. The tests of the method as it's run here weren't blind: the calculation, and our rules for which values count, were refined after results on those cases had been seen, though nothing was fitted to them. Formation energies were checked only for 8 interstitial 3d metals in Si, and were 0.43 eV (16%) from measured ones on average, and mostly too low.", "formation_energies": "They are VASP's, all raised by 0.02 eV, which is our DFT code's difference from it on single points at a charge of −1, each with its own elements. That is because VASP's PAW files here are lighter."}, "values": {"host_band_gap_in_HSE06_eV": 2.42, "stable_charges": [1, -1], "transition_levels": [{"charges": "+1/-1", "above_valence_band_eV": 0.31, "below_conduction_band_eV": 2.11}], "formation_energy_with_fermi_level_at_valence_band_top_eV": {"+1": 1.59, "-1": 2.2}, "formation_energy_with_fermi_level_in_mid_gap_eV": 0.99, "growth_for_these_energies": {"favours_the_defect": "most", "chemical_potentials_from_elements_at_0_K_eV": {"F": -3.05}, "in_equilibrium_with": ["elemental Se", "solid ZnF₂ from the Materials Project"]}}, "bader_charges": {"method": "Bader's partition of r²SCAN's density in our DFT code, on VASP's structures and spins, in units of e. They are usually much smaller than formal charges.", "by_the_cell's_charge": {"+1": {"guest": -0.69, "nearest_neighbours": [{"element": "Zn", "count": 1, "mean_charge": 0.95, "in_the_perfect_crystal": 0.84}, {"element": "Se", "count": 1, "mean_charge": -0.09, "in_the_perfect_crystal": -0.84}]}, "−1": {"guest": -0.83, "nearest_neighbours": [{"element": "Zn", "count": 4, "mean_charge": 0.93, "in_the_perfect_crystal": 0.84}]}}}, "second_code": {"method": "Our DFT code repeated the stable states in r²SCAN as single points on VASP's structures and spins, with its own PAW files and its own energies of the elements. It then searched each for a lower electronic state, with the spin free and the atoms held. The structures, the band edges, any change in a larger supercell and any hydrogen-like estimate are taken from the first calculation, so those aren't checked.", "levels_above_valence_band": {"(+1/−1)": {"VASP_eV": 0.31, "dft_eV": 0.31, "difference_as_percent_of_the_gap": 0.2}}, "formation_energy_from_the_elements_in_mid_gap": {"VASP_eV": -2.08, "dft_eV": -2.06, "difference_as_percent": 1.1}, "search_by_charge": {"+1": "It found no state more than 0.05 eV lower.", "−1": "It found no state more than 0.05 eV lower."}}}, "HSE06": {"method": {"name": "HSE06 supercell at one k-point, with the atoms relaxed from where r²SCAN left them after a search in PBEsol, and corrected for its size, with r²SCAN's changes of energy in a larger supercell of 128 atoms", "program": "Our DFT code, after the semilocal runs in VASP 6.6.1, with our own scripts for the search, the relaxations and the size correction", "known_error": "As it's run here, against 9 measured levels of interstitials (all in Si or Ge), this method was 0.13 eV off on average, or 12% of the gap (28% at worst), where guessing mid-gap is 26% off. Any that it didn't find in the gap (2) count as at its edge. That missed our pass mark, since it lacked over a fifth of the levels. It gave no value for 1 more. The tests of the method as it's run here weren't blind: the calculation, and our rules for which values count, were refined after results on those cases had been seen, though nothing was fitted to them."}, "values": {"host_band_gap_eV": 2.42, "stable_charges": [1, -1], "transition_levels": [{"charges": "+1/-1", "above_valence_band_eV": 0.38, "below_conduction_band_eV": 2.04}]}}, "DD-RSH-CAM": {"method": {"name": "DD-RSH-CAM supercell at one k-point, with the atoms relaxed from where r²SCAN left them after a search in PBEsol, and corrected for its size, with r²SCAN's changes of energy in a larger supercell of 128 atoms", "program": "Our DFT code, after the semilocal runs in VASP 6.6.1, with our own scripts for the search, the relaxations and the size correction", "known_error": "As it's run here, against 9 measured levels of interstitials (all in Si or Ge), this method was 0.23 eV off on average, or 20% of the gap (54% at worst), and mostly too high, where guessing mid-gap is 26% off. Any that it didn't find in the gap (2) count as at its edge. That missed our pass mark, since it lacked over a fifth of the levels. It gave no value for 1 more. The tests of the method as it's run here weren't blind: the calculation, and our rules for which values count, were refined after results on those cases had been seen, though nothing was fitted to them."}, "values": {"host_band_gap_eV": 3.08, "stable_charges": [1, -1], "transition_levels": [{"charges": "+1/-1", "above_valence_band_eV": 0.61, "below_conduction_band_eV": 2.47}]}}}, "agreement": "The functionals r²SCAN, HSE06 and DD-RSH-CAM agree that this defect can turn positive (a donor level) or negative (an acceptor level), and that it is stable at a charge of +1 and −1. A level counts here however deep it is, and needn't dope the crystal. The one level that can be compared is (+1/−1): r²SCAN, HSE06 and DD-RSH-CAM put it 13%, 16% and 20% of the way up their gaps, and differ by 7% of the gap. These results aren't independent: the hybrids start from r²SCAN's structures and spins, or from each other's, and try no other charge, and r²SCAN takes HSE06's band edges.", "formation_energy_from_the_elements_in_mid_gap": {"about": "The guest comes from its element at 0 K, and any atom that it replaces returns to its own, so no compound limits their chemical potentials. The Fermi level is in the middle of HSE06's gap, and each method has its own lowest charge there. The elements have r²SCAN's structures and magnetic orders in each method, but for weak moments and moves worth under 0.05 eV, and any change that r²SCAN found in a larger supercell is added in each. Unless it's noted otherwise, the r²SCAN and rev-vdW-DF2 values are VASP's, shifted by our DFT code's difference from it on single points in r²SCAN. The HSE06 value comes from the same code and supercells as its levels, with no dispersion forces. The rev-vdW-DF2 value comes from single points in VASP on r²SCAN's structures and spins, at each charge within 0.5 eV of the lowest in r²SCAN. HSE06's and rev-vdW-DF2's formation energies haven't been checked against measurements.", "r²SCAN": {"program": "VASP, shifted towards our DFT code", "charge": -1, "energy_eV": -2.06}, "HSE06": {"program": "our DFT code", "charge": -1, "energy_eV": -1.71, "by_charge_with_fermi_level_at_valence_band_top_eV": {"+1": -1.27, "−1": -0.5}}, "rev-vdW-DF2": {"program": "VASP, shifted towards our DFT code", "charge": -1, "energy_eV": -1.92}, "agreement": {"on_the_sign": "they agree", "spread_eV": 0.35, "spread_as_percent_of_the_mean_size": 18}}, "explaining_quantities": {"about": "These are for the first supercell, and the charges that came out stable, except those whose energy is only an estimate. Each functional relaxes from the last one's structure, and stops once it's predicted to gain under 8 meV more (16 in r²SCAN, after its first step), so distances may be a few hundredths of an Å off its own minimum, or still the last one's. One k-point can split bonds that should be equal, by as much as 6% for a soft centre in a narrow gap, and so a splitting of that size doesn't show a real distortion. A guest's move off its site may be false too. Orbitals are Kohn–Sham ones at the supercell's one k-point, which misses the band edges, and count from that functional's own valence-band top with no correction for the cell's charge, so they aren't transition levels. The nearest atoms needn't all be bonded.", "host_band_edges_on_r²SCAN's_structure_with_the_mean_potentials_aligned": {"r²SCAN": {"valence_band_top_eV": 0.0, "conduction_band_bottom_eV": 1.87}, "HSE06": {"valence_band_top_eV": -0.34, "conduction_band_bottom_eV": 2.08}}, "host_static_permittivity_in_r²SCAN_principal_values": [9.5, 9.5, 9.5], "r²SCAN": {"moments_and_shares": "within VASP's atomic spheres", "by_charge": {"+1": {"no_atom_moved_in_this_functional": true, "nearest_atoms_Å": {"Zn": [1.99, 2.96, 2.97], "Se": [2.02]}, "largest_move_of_a_host_atom_Å": 0.77, "the_cell's_moment_μB": 0, "highest_filled_orbital": {"eV": -0.2, "percent_on_the_guest": 0}, "lowest_empty_orbital": {"eV": 1.43, "percent_on_the_guest": 18}}, "-1": {"no_atom_moved_in_this_functional": true, "nearest_atoms_Å": {"Zn": [2.21, 2.22, 2.24, 2.32]}, "largest_move_of_a_host_atom_Å": 0.24, "the_cell's_moment_μB": 0, "highest_filled_orbital": {"eV": -0.02, "percent_on_the_guest": 0}, "lowest_empty_orbital": {"eV": 2.99, "percent_on_the_guest": 0}}}}, "HSE06": {"moments_and_shares": "Hirshfeld's and Voronoi's, in our DFT code", "by_charge": {"+1": {"nearest_atoms_Å": {"Zn": [1.99, 2.95, 2.95], "Se": [1.99]}, "largest_move_of_a_host_atom_Å": 0.78, "the_cell's_moment_μB": 0, "highest_filled_orbital": {"eV": -0.24, "percent_on_the_guest": 0}, "lowest_empty_orbital": {"eV": 2.29, "percent_on_the_guest": 16}}, "-1": {"no_atom_moved_in_this_functional": true, "nearest_atoms_Å": {"Zn": [2.21, 2.22, 2.24, 2.32]}, "largest_move_of_a_host_atom_Å": 0.24, "the_cell's_moment_μB": 0, "highest_filled_orbital": {"eV": -0.05, "percent_on_the_guest": 0}, "lowest_empty_orbital": {"eV": 3.6, "percent_on_the_guest": 0}}}}, "DD-RSH-CAM": {"moments_and_shares": "Hirshfeld's and Voronoi's, in our DFT code", "by_charge": {"+1": {"nearest_atoms_Å": {"Se": [1.94], "Zn": [1.97, 2.92, 2.92]}, "largest_move_of_a_host_atom_Å": 0.8, "the_cell's_moment_μB": 0, "highest_filled_orbital": {"eV": -0.23, "percent_on_the_guest": 0}, "lowest_empty_orbital": {"eV": 3.1, "percent_on_the_guest": 14}}, "-1": {"nearest_atoms_Å": {"Zn": [2.19, 2.2, 2.22, 2.3]}, "largest_move_of_a_host_atom_Å": 0.25, "the_cell's_moment_μB": 0, "highest_filled_orbital": {"eV": -0.05, "percent_on_the_guest": 0}, "lowest_empty_orbital": {"eV": 4.26, "percent_on_the_guest": 0}}}}}, "structure": {"host": {"relaxed_in": "r²SCAN", "relaxed_by": "our DFT code", "cell": {"a": 5.667}, "sites": [["Zn", "4a", 0, 0, 0], ["Se", "4c", 0.25, 0.25, 0.25]], "starting_structure": "a measured one from the Crystallography Open Database"}, "defect_in_r²SCAN": {"supercell_vectors_Å": [[-8.5, 0.0, 8.5], [0.0, 8.5, 8.5], [-8.5, 8.5, 0.0]], "the_16_nearest_atoms_from_the_guest_by_charge_Å": {"+1": [["Zn", -0.86, 1.58, 0.85], ["Se", 1.42, -0.19, -1.42], ["Zn", 2.51, -1.5, 0.48], ["Zn", -0.48, -1.49, -2.52], ["Se", -2.14, -0.02, 2.14], ["Se", -1.87, -2.72, -0.9], ["Se", 0.9, -2.73, 1.86], ["Se", 0.89, 2.8, 1.94], ["Se", -1.94, 2.81, -0.9], ["Zn", -0.52, -1.4, 3.37], ["Zn", -3.39, -1.39, 0.52], ["Zn", 2.37, 1.87, -2.38], ["Se", 3.75, 0.01, 1.91], ["Se", -1.92, 0.02, -3.75], ["Zn", -0.51, -4.21, 0.49], ["Zn", 2.3, 1.38, 3.35]], "-1": [["Zn", -1.28, 1.27, -1.28], ["Zn", 1.28, 1.28, 1.29], ["Zn", -1.29, -1.3, 1.29], ["Zn", 1.34, -1.34, -1.34], ["Se", 0.0, 2.93, 0.0], ["Se", 2.93, -0.03, -0.01], ["Se", 0.01, -0.03, -2.93], ["Se", -0.01, -0.02, 2.94], ["Se", 0.01, -2.94, -0.01], ["Se", -2.94, -0.02, 0.0], ["Zn", 1.42, 4.27, -1.43], ["Zn", 4.28, 1.41, -1.42], ["Zn", -1.43, 4.27, 1.43], ["Zn", 1.42, -1.44, 4.27], ["Zn", 1.42, 1.41, -4.28], ["Zn", -1.43, 1.41, 4.28]]}}}, "notes": {"on all the methods": ["Charges from +1 to −1 were calculated, in a supercell of 54 atoms whose images lie 12.0 Å apart. There, at one mean-value k-point, away from Γ, VASP relaxed 31 defect structures with PBEsol, and then, with r²SCAN, the best at each charge that the defect held. A relaxation stops, often at its first step in the second functional, once it is predicted to gain under 4 meV more in the first or 8 meV in the second (16 after its first step), and that gain is counted. One that runs out of steps may have up to 50 meV left. The size correction (after Kumagai and Oba) uses a static permittivity of 9.5. Of the structures in PBEsol, 16 began from random places, at charges of +1 and −1, and one of these came to no usable end. Where PBEsol left other forms near the best there, the lowest few were relaxed in r²SCAN too. Last, four in PBEsol began from the best structure of a nearby charge. That stage found no clearly lower state that is counted. Since the first supercell's size can decide between close structures, one more of them, at a charge of +1, was relaxed in r²SCAN in a larger one too. No clearly lower state came of that.", "Only its likeliest places and some random ones were calculated, so a lower one may have been missed.", "A guest that takes a host atom's site, and leaves that atom between the others, can count as this defect too, but the search often misses such forms. The values aren't compared with those of the two as separate defects, which may cost less.", "Only the nearest neighbours are listed, so longer bonds may be left out.", "Every value leaves out spin–orbit coupling, which in r²SCAN narrows the host's gap by 0.12 eV (7%).", "The host was relaxed with its symmetry kept. On a coarser k-mesh that both codes took, VASP's gap with the supercell's PAW files differs from our DFT code's in HSE06 by −0.020 eV (−0.8%), and in DD-RSH-CAM by −0.033 eV (−1.1%).", "DD-RSH-CAM's share of exact exchange comes from the electronic permittivity in r²SCAN, and wasn't made self-consistent. Fitted to the screening in the random-phase approximation on r²SCAN's bands, its inverse range is 1.23 Å⁻¹.", "The search can still miss a lower structure. In 91 settled defects of a random sample, twelve further random starting structures at each charge that they held lowered the least energy at some Fermi level by over 0.1 eV in 11, in r²SCAN's first supercell. The median of those falls was 0.4 eV (17% of the gap), and the largest 1.9 eV. Counting unstable charges too, 27 of 424 states fell by over 0.1 eV. This record's values include no such further random structures.", "To scale any error here, 0.1 eV is 4.1% of this crystal's gap in HSE06. The tests and other runs of ours that the methods' notes cite mostly used earlier builds of the programs."], "on r²SCAN": ["Aligned by the mean electrostatic potential, HSE06's valence-band top lies 0.34 eV below r²SCAN's, and its conduction-band bottom 0.21 eV above r²SCAN's, whose gap is 1.87 eV with the supercell's settings. Unless it is said below, a deep level stays put while those edges move, so its depth changes by that edge's shift.", "With r²SCAN, VASP also relaxed the states that are stable or nearly so in a larger supercell, of 128 atoms whose images lie 16.0 Å apart, and corrected them likewise. That changed their energies by +0.21 eV at +1, +0.07 eV at 0 and −0.04 eV at −1. The results include those changes, while the structures are the first cell's. Any other charge takes the change of the nearest one that was repeated. Counting from the valence-band top, the first cell alone gave (+1/−1) at 0.44 eV. A still larger cell might move (+1/−1) by up to as much again, either way.", "The level (+1/−1) takes more than one electron at once (negative U), and there the charge 0 lies 0.20 eV higher by a hydrogen-like estimate.", "At a charge of −1, it has 4 Zn at 2.21 to 2.32 Å. At a charge of +1, it has 1 Zn at 1.99 Å and 1 Se at 2.02 Å, and one Se atom has moved 0.8 Å away from it.", "From its element at 0 K, whatever else that would form, it costs 3.05 eV less.", "F₂ is taken as no richer than at 1000 K and 1 bar, and all else is at 0 K. With the Fermi level less than 0.22 eV below the conduction-band bottom its energy is below zero, so it would form until it had pushed the Fermi level back.", "HSE06 often makes so wide a gap too narrow, by a few tenths of an eV or, in the widest, by over 2 eV, so levels may lie further from one edge or both than is given, and one just inside the true gap may be missed. The edges' error also passes into the formation energies of charged states, and of those with a shallow or localised carrier.", "The chemical potentials rest on energies at 0 K in r²SCAN, by our DFT code, of the elements, the host and any competing phases, each relaxed within its symmetry and searched for lower magnetic states in small cells. Those phases were picked from lists of known and predicted crystals by earlier calculations and learned potentials' estimates, so one may have been missed. Unmeasured cells that seem to be only the host with a little of the guest weren't counted."], "on HSE06": ["Our DFT code then relaxed the perfect cell and three of the defect's structures in HSE06, on the same lattice. The perfect cell's atoms hardly moved. The valence-band top is the perfect cell's highest level, moved by HSE06's step from its k-point to the true top, and the gap of 2.4 eV is HSE06's by our DFT code.", "At each structure's end our DFT code searched for a lower electronic state, with the net spin free. The atoms were held in that search, so it can miss a state that is lower only once they have moved. For the states that count it found none more than 0.03 eV lower.", "With r²SCAN, VASP also relaxed the states that are stable or nearly so in a larger supercell, of 128 atoms whose images lie 16.0 Å apart, and corrected them likewise. That changed their energies by +0.21 eV at +1, +0.07 eV at 0 and −0.04 eV at −1. HSE06 wasn't run in that cell, and its energies at those charges are given the same changes. A still larger cell might move a level by up to as much again, either way. Any other charge takes the change of the nearest one that was repeated.", "As the Fermi level rises through the gap, the defect's charge goes from +1 to −1. (+1/−1) lies 0.38 eV above the valence-band top and 2.04 eV below the conduction-band bottom. It takes more than one electron at once (negative U), and there the charge 0 lies 0.27 eV higher by a hydrogen-like estimate.", "Counting from the valence-band top, the study from r²SCAN's energies, in the same gap, has (+1/−1) at 0.31 eV.", "At a charge of −1, it has 4 Zn at 2.21 to 2.32 Å. At a charge of +1, it has 1 Zn at 1.99 Å and 1 Se at 1.99 Å, and one Se atom has moved 0.8 Å away from it.", "The defect's own relaxation in HSE06 gained 0.02 eV at +1, 0.01 eV at 0 and 0.00 eV at −1.", "HSE06 often makes so wide a gap too narrow, by a few tenths of an eV or, in the widest, by over 2 eV, so levels may lie further from one edge or both than is given, and one just inside the true gap may be missed."], "on DD-RSH-CAM": ["Our DFT code then relaxed the perfect cell and three of the defect's structures in DD-RSH-CAM, on the same lattice. The perfect cell's atoms hardly moved. The valence-band top is the perfect cell's highest level, moved by DD-RSH-CAM's step from its k-point to the true top, and the gap of 3.1 eV is DD-RSH-CAM's by our DFT code. DD-RSH-CAM's share of exact exchange falls from 100% at short range to 16% at long range, which is the inverse of the crystal's electronic permittivity, and is half way between at 0.4 Å.", "At each structure's end our DFT code searched for a lower electronic state, with the net spin free. The atoms were held in that search, so it can miss a state that is lower only once they have moved. For the states that count it found none more than 0.03 eV lower.", "With r²SCAN, VASP also relaxed the states that are stable or nearly so in a larger supercell, of 128 atoms whose images lie 16.0 Å apart, and corrected them likewise. That changed their energies by +0.21 eV at +1, +0.07 eV at 0 and −0.04 eV at −1. DD-RSH-CAM wasn't run in that cell, and its energies at those charges are given the same changes. A still larger cell might move a level by up to as much again, either way. Any other charge takes the change of the nearest one that was repeated.", "As the Fermi level rises through the gap, the defect's charge goes from +1 to −1. (+1/−1) lies 0.61 eV above the valence-band top and 2.47 eV below the conduction-band bottom. It takes more than one electron at once (negative U), and there the charge 0 lies 0.50 eV higher by a hydrogen-like estimate.", "Counting from the valence-band top, the study from r²SCAN's energies, in HSE06's gap of 2.4 eV, has (+1/−1) at 0.31 eV. That puts (+1/−1) 2.11 eV below HSE06's conduction-band bottom.", "At a charge of −1, it has 4 Zn at 2.19 to 2.30 Å. At a charge of +1, it has 1 Se at 1.94 Å and 1 Zn at 1.97 Å, and one Se atom has moved 0.8 Å away from it, and two Se have formed a bond of 2.82 Å.", "The defect's own relaxation in DD-RSH-CAM gained 0.07 eV at +1, 0.03 eV at 0 and 0.02 eV at −1."]}, "run_times": ["HSE06 single point, with a search for lower states, in our DFT code (54 atoms): 13 s on one H200.", "HSE06 relaxation, with a search for lower states, in our DFT code, 4 runs (54 to 55 atoms): 12 to 19 s each on one H200.", "HSE06 band edges of the host in our DFT code (2 atoms): 28 s on 16 vCPUs (Intel Xeon).", "DD-RSH-CAM single point, with a search for lower states, in our DFT code (54 atoms): 20 s on one H200.", "DD-RSH-CAM relaxation, with a search for lower states, in our DFT code, 4 runs (54 to 55 atoms): 12 to 27 s each on one H200.", "DD-RSH-CAM band edges of the host in our DFT code (2 atoms): 38 s on 16 vCPUs (Intel Xeon).", "HSE06 single point of a reference in our DFT code (2 atoms): 5 s on 8 vCPUs (AMD EPYC).", "r²SCAN single point, with a search for lower states, in our DFT code, 3 runs (54 to 55 atoms): 64 to 74 s each on 8 vCPUs (AMD EPYC, Intel Xeon).", "r²SCAN single point of a reference in our DFT code (2 atoms): 5 s on 8 vCPUs (AMD EPYC)."]}